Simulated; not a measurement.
{"formula": "Mg5AuZn4", "space_group": "P4/mmm", "property": "orbital make-up of the electronic states", "method": {"name": "r²SCAN, with Löwdin's projections of the states", "program": "our DFT code", "known_error": "In our tests on 61 crystals, our DFT code and VASP agreed within 0.05 eV on a centre and 1 point on a share nine times in ten, but another choice of orbitals often changes a share by 10 to 60% of itself, and typically moves a centre by 0.1 eV, or by 0.3 for an early metal's d and 0.7 for a metal's p."}, "notes": ["Our DFT code projects the states on free atoms' orbitals, made orthogonal by Löwdin's method, and our own script averages over energy, so counts and shares are approximate.", "A shell's centre is the mean energy of the middle 80% of its filled states, over all its element's atoms, and its marks are the means around their 10% and 90% points. Its count includes its share of the bonds, so a formally empty shell has one too.", "In our tests against measurement (in arXiv:1505.05245 and arXiv:2007.11150), r²SCAN put the d states of Zn and Cd 1.6 to 3.2 eV too high.", "Energies are from the Fermi level, and states are counted down to −12 eV, or −17 for Zn 3d. A shell may have gaps between its marks, so its centre is a mean and needn't be a level. Weight in a distant band can pull a mark far out, and the centre too.", "Densities of states are of both spins, and are converged to about 5%, except beside narrow peaks and in dips. Those at the Fermi level are averaged over about 0.1 eV, so beside a steep edge they take in its tail.", "These states are calculated without spin–orbit coupling, which would split Au 5d."], "caution": "Some of these results are doubtful; see the notes after them.", "values": {"filled_shells": {"Au 5d": {"electrons_per_atom": 9.8, "centre_eV": -5.3, "lower_mark_eV": -6.2, "upper_mark_eV": -4.2}, "Zn 3d": {"electrons_per_atom": 10.0, "centre_eV": -7.7, "lower_mark_eV": -7.9, "upper_mark_eV": -7.5}}, "states_at_the_fermi_level_per_eV_per_atom": 0.29, "mean_states_per_eV_per_atom_in_ranges_from_the_fermi_level": {"−1.5 to 0 eV": 0.29, "−0.3 to 0 eV": 0.29, "0 to 0.3 eV": 0.28, "0 to 1.5 eV": 0.29}, "shares_at_the_fermi_level_percent": {"Au 5d": 1, "Zn 3d": 1, "the rest": 98}, "states_at_the_fermi_level_per_eV_per_atom_of_its_element": {"Au 5d": 0.042, "Zn 3d": 0.004}}, "structure": {"cell": {"a": 3.305, "c": 15.928}, "sites": [["Mg", "1a", 0, 0, 0], ["Mg", "2g", 0, 0, 0.2001], ["Mg", "2g", 0, 0, 0.4019], ["Au", "1d", 0.5, 0.5, 0.5], ["Zn", "2h", 0.5, 0.5, 0.0998], ["Zn", "2h", 0.5, 0.5, 0.3001]], "relaxed_in": "r²SCAN", "starting_structure": "a calculated one from the Alexandria database"}, "ground_state": {"method": "r²SCAN", "program": "our DFT code", "energy_above_hull_meV_per_atom": 90, "magnetic_order": "none"}, "notes_on_the_results": {"notes": ["Within 1.5 eV of the Fermi level the density of states, per eV and atom and averaged over about 0.1 eV, is highest (0.32) at +1.05 eV. Within 1.5 eV of the Fermi level it is lowest (0.25) at −0.60 eV.", "The rest of the states lies in shells that aren't named, such as most elements' outer s, or in no orbital, as between the atoms. At the Fermi level it is so large that the named shells are a poor description. Most metals' empty p shells aren't projected on, so their neighbours' counts and shares take in part of that weight."]}, "run_times": {"this_property": ["Our DFT code, r²SCAN single point with density of states (10 atoms, 363 k-points, 2,000-point k-mesh for the density of states): 17 s on 16 vCPUs (Intel Xeon)."]}}